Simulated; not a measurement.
{"formula": "Fe2CoZnN", "space_group": "P4/mmm", "property": "magnetocrystalline anisotropy and orbital moments", "method": {"name": "r²SCAN with spin–orbit coupling, in the projected form, by second variation, summed by tetrahedra, without the spins' canting", "program": "dft", "known_error": "On 20 ferromagnetic metals in our tests, given their measured structures and orders, it had the measured easy direction for 16 and the anisotropy constant within a factor of two for 10, but another order can reverse its sign. r²SCAN has no unique form for spins that can tilt. On 60 random magnets with small cells, in the DFT code but with smearing, older PAW data and coarser k-meshes, the spin–orbit part in its multicollinear form, which we trust less, differed from the projected form's by a median of 21%, and had the other sign for 6."}, "notes": ["The anisotropy field is 2K/M, the magnetic hardness is √(K/μ₀M²), and the bound on the energy product is for a coercivity as large as that field.", "The anisotropy is for 0 K, and includes the dipolar energy. We haven't tested the orbital moments against measurements.", "The remaining notes are on the crystal's structure and ground state.", "r²SCAN can give a metal moments that are too large, or that the real one lacks, and can choose the wrong order."], "values": {"anisotropy_constant_MJ_per_m3": 2.92, "anisotropy_energy_meV_per_magnetic_atom": 0.33, "easy_axis": "c", "direction_is_clear_of_the_k_point_error": true, "anisotropy_field_T": 5.7, "magnetic_hardness_parameter": 1.48, "bound_on_the_energy_product_kJ_per_m3": 334, "spin_magnetisation_T": 1.3, "orbital_moments_μB": {"spins along c": {"Fe": 0.059, "Co": 0.101, "Zn": -0.002, "N": 0.003}, "spins along a": {"Fe": 0.048, "Co": 0.037, "Zn": -0.002, "N": 0.003}}}, "structure": {"cell": {"a": 3.774, "c": 3.769}, "sites": [["Fe", "2e", 0, 0.5, 0.5], ["Co", "1a", 0, 0, 0], ["Zn", "1c", 0.5, 0.5, 0], ["N", "1b", 0, 0, 0.5]], "relaxed_in": "r²SCAN", "starting_structure": "a calculated one from the Open Quantum Materials Database"}, "ground_state": {"method": "r²SCAN", "program": "dft", "energy_above_hull_meV_per_atom": 81, "magnetic_order": "ferromagnetic"}, "notes_on_the_results": {"notes": ["Spin–orbit coupling is added to the collinear state by second variation. In r²SCAN the spin moments within atomic spheres are Fe 2.27, Co 1.29, Zn −0.12, N 0.06 μB. The magnetic atoms are taken to be those of Fe and Co.", "The easy axis is c. Spins at right angles to it, along a, cost 0.326 meV per magnetic atom more, so K = 2.92 MJ/m³, to within about 0.04 from the k-points and how they are summed.", "In meV per magnetic atom, the energy along a less that along c is made of +0.336 from spin–orbit coupling in second variation with smearing, +0.005 from removing the smearing and −0.015 from the dipolar fields between the atoms (without a sample's shape). Half the change in each element's spin–orbit energy is Fe +0.298, Co +0.028, Zn +0.006, N +0.000. That splits what two elements cause together equally between them, and would add up to the first part if second order were exact.", "Orbital moments are means over a site's atoms, projected on orthogonalised (Löwdin) atomic orbitals, in second variation, and positive where parallel to the atom's spin.", "The dipolar part is summed over the spin density of the run without spin–orbit coupling. It leaves out each atom's field on itself, taking an atom to be all the points that lie nearest to it. With touching spheres as the atoms, it would be −0.013 meV per magnetic atom, in place of −0.015.", "In its projected form, r²SCAN sees the spin density only along the direction that is being tested, so a tilt of the spins away from that direction has no exchange field. Symmetry lets the spins cant when they lie along some of these directions. The projected form leaves out the energy of that canting, which can exceed the whole anisotropy, and reverse its sign.", "The finest k-mesh has 5,488 points. The directions' energies are summed on it by tetrahedra, which have no smearing but converge more slowly with the k-mesh. The density, the spin and orbital moments and the elements' shares have a Gaussian smearing of 0.1 eV. The PAW data and the cutoff, of 561 eV, are the defaults of the DFT code."]}, "run_times": {"this_property": ["r²SCAN single point (5 atoms, 686 k-points, spin-polarised): 32 s on 4 vCPUs (Intel Xeon).", "NumPy and SciPy, dipolar sum over the spin density: 4 s on 4 vCPUs (Intel Xeon).", "r²SCAN single point with force-theorem magnetic anisotropy, continued from the converged state (5 atoms, 686 k-points, 5,488-point k-mesh for the non-self-consistent bands, spin-polarised): 3.2 min on 4 vCPUs (Intel Xeon).", "Together these used 15 vCPU-minutes."]}}